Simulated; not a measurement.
{"formula": "Zr2Se3", "space_group": "Cc", "property": "electric field gradients and quadrupole couplings", "method": {"name": "r²SCAN", "program": "dft", "known_error": "In our tests on 74 crystals, 83 quadrupole couplings of various elements lay typically 10% from the measured ones, and within 25% four times in five, though small ones can be far off."}, "notes": ["The gradients are for atoms at rest. Vzz is the tensor's principal value of largest size. A coupling is the size of eQVzz/h, for the isotope's tabulated quadrupole moment Q (Stone, IAEA, INDC(NDS)-0833, 2021). A site's number counts its element's sites in the structure's order."], "caution": "Some of these results are doubtful; see the notes after them.", "structure": {"cell": {"a": 11.299, "b": 6.522, "c": 13.244, "beta": 106.48}, "sites": [["Zr", "4a", 0, 0.0836, 0], ["Zr", "4a", 0.0909, 0.0844, 0.267], ["Zr", "4a", 0.1693, 0.4162, 0.5003], ["Zr", "4a", 0.3418, 0.0864, 0.0016], ["Se", "4a", 0.0483, 0.417, 0.1319], ["Se", "4a", 0.129, 0.2604, 0.8732], ["Se", "4a", 0.2126, 0.0825, 0.6276], ["Se", "4a", 0.2993, 0.2529, 0.3721], ["Se", "4a", 0.3795, 0.4162, 0.1322], ["Se", "4a", 0.4536, 0.2431, 0.8706]], "relaxed_in": "r²SCAN", "starting_structure": "a guess, made by putting other elements into another crystal's structure, and relaxing or resizing it with learned potentials"}, "values": {"sites": {"Zr1": {"Vzz_1e21_V_per_m2": -4.51, "asymmetry": 0.49, "Vzz_axis": "at 53° to its shortest bond (to Se)", "isotope": "91Zr", "quadrupole_coupling_size_MHz": 19.2, "highest_NQR_line_MHz": 5.52}, "Zr2": {"Vzz_1e21_V_per_m2": -1.49, "asymmetry": 0.26, "Vzz_axis": "at 68° to its shortest bond (to Se)", "isotope": "91Zr", "quadrupole_coupling_size_MHz": 6.34, "highest_NQR_line_MHz": 1.88}, "Zr3": {"Vzz_1e21_V_per_m2": 2.87, "asymmetry": 0.95, "Vzz_axis": "at 32° to its shortest bond (to Se)", "isotope": "91Zr", "quadrupole_coupling_size_MHz": 12.2, "highest_NQR_line_MHz": 3.25}, "Zr4": {"Vzz_1e21_V_per_m2": -2.8, "asymmetry": 0.66, "Vzz_axis": "at 50° to its shortest bond (to Se)", "isotope": "91Zr", "quadrupole_coupling_size_MHz": 11.9, "highest_NQR_line_MHz": 3.34}, "Se1": {"Vzz_1e21_V_per_m2": -3.78, "asymmetry": 0.75}, "Se2": {"Vzz_1e21_V_per_m2": -2.02, "asymmetry": 0.92}, "Se3": {"Vzz_1e21_V_per_m2": 4.44, "asymmetry": 0.78}, "Se4": {"Vzz_1e21_V_per_m2": -3.15, "asymmetry": 0.73}, "Se5": {"Vzz_1e21_V_per_m2": 3.47, "asymmetry": 0.97}, "Se6": {"Vzz_1e21_V_per_m2": -3.56, "asymmetry": 0.66}}}, "ground_state": {"method": "r²SCAN", "program": "dft", "energy_above_hull_meV_per_atom": 0, "magnetic_order": "none"}, "notes_on_the_results": {"notes": ["At Se1, Se2, Se3, Se4, Se5 and Se6, a coarser mesh of k-points may change the gradient by up to a quarter, or by 0.04 × 10²¹ V/m² where it is small.", "Where the asymmetry is near 1, Vzz's sign and axis say little."]}, "run_times": {"this_property": ["r²SCAN single point with electric field gradients, 2 runs (20 atoms): 35 s (200 k-points) and 97 s (400 k-points) on 16 vCPUs (AMD EPYC)."]}}